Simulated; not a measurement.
{"material": "amorphous Si₆₆B₂₅Li₉ oxide", "nominal_atomic_percent": {"B": 9.12, "Li": 3.28, "O": 63.5, "Si": 24.09}, "how_its_cells_were_made": "The learned potential PET-MAD-S 1.6 cooled 6 melts of about 100 atoms (starting temperature 4400 to 4500 K) at 120 K/ps, with its pressure corrected to DFT's, to 45% of their starting temperature, and then to 300 K in a few ps. VASP, in r²SCAN+rVV10 without spin, then relaxed each glass's atoms and volume at 0 K. Springs kept the hot anions from pairing. So fast a quench leaves more disorder than a real glass has, and the composition may really crystallise or unmix.", "caution": "Some of these results are doubtful; see the notes after them.", "cells": 6, "density": {"method": "The volume that VASP's r²SCAN+rVV10 gave after the learned potential's quench.", "known_error": "It was 4% from the measured density (root mean square) in 45 oxide glasses and dense films.", "caution": "Some of these results are doubtful; see the notes after them.", "g_per_cm3": 2.16, "notes_on_the_results": {"caution": ["In cell 6, 9.3% of the volume lies over 2.2 Å from any atom, where another cell of this glass has 2%. Such holes can put the density, the conductivity and the dielectric constants far under a dense film's."]}}, "thermal_conductivity": {"method": "Calculated by the harmonic theory of Allen and Feldman, in r²SCAN+rVV10 without spin, by our plane-wave PAW DFT code. That relaxed each cell's atoms again at its volume, to 0.003 eV/Å, and found its force constants by perturbation theory, at 500 eV and Γ. They were interpolated to 4×4×4 wavevectors, with the long-ranged forces of the Born charges. A mode's diffusivity sums its couplings to the others by the heat flux, and we gave that sum's delta function a Gaussian's standard deviation of 1.5 to 1.6 meV, which is four spacings of the lower half of the modes. The modes have Bose–Einstein statistics, and the structure is frozen at every temperature. Anharmonicity, the long free paths of sound waves, any electrons' heat and a film's interfaces are left out.", "known_error": "It usually reads low, and it failed its check on films. For about 55 bulk oxide glasses at room temperature, it gave a median 0.8 of the measured value, and 0.65 to 1.1 for eight in ten. About a quarter of those were measured as diffusivities, which we multiplied by our own heat capacities. For 19 oxide and nitride films the median was 0.8 too, but that range was 0.5 to 1.6, and it predicted the changes between one laboratory's films no better than assuming none. In–Zn and In–Ga–Zn oxides read 0.45 to 0.75, and no oxide of Hf or Zr could be checked. Other temperatures are nearly unchecked, and the cold values can be much lower still, as Si₃N₄'s was at 100 K.", "numerical_tests": "In tests on three to fourteen oxide cells each, other k-points, a higher cutoff or HSE06 moved the value at 300 K by under 2%. Twice the atoms moved Al₂O₃'s by 2%, and SiO₂'s by −1 ± 8%. VASP's force constants, with our own sum, agreed within 3% in two cells.", "cautions": ["Some of these results are doubtful; see the notes after them."], "at_300_k_w_per_m_k": 0.827, "its_standard_error_over_the_cells": 0.02, "by_cell_at_300_k_w_per_m_k": {"1": 0.825, "2": 0.816, "3": 0.761, "4": 0.871, "5": 0.848, "6": 0.839}, "thermal_diffusivity_at_300_k_mm2_per_s": 0.482, "by_temperature_w_per_m_k": {"100 K": 0.417, "150 K": 0.573, "200 K": 0.684, "250 K": 0.765, "300 K": 0.827, "400 K": 0.913, "500 K": 0.968, "600 K": 1.0}, "notes_on_the_results": {"cautions": ["In cell 6, some interpolated modes away from Γ are imaginary, and are left out."]}}, "minimum_thermal_conductivity": {"method": "Cahill and Pohl's formula, for comparison, with the speeds of sound from Voigt's averages of VASP's r²SCAN+rVV10 elastic constants. For those a learned potential proposed how the ions follow a strain.", "known_error": "For about 75 oxides and nitrides, the value at 300 K was a median 1.0 times the measured one, and 0.7 to 1.6 for eight in ten. Such cells' Young's moduli average about a fifth under the measured ones, so the speeds are probably a tenth low.", "longitudinal_and_transverse_speeds_km_per_s": [5.27, 3.16], "at_300_k_w_per_m_k": 0.99, "at_high_temperature_w_per_m_k": 1.1}, "thermodynamics": {"method": "Our harmonic sums over the same r²SCAN+rVV10 modes of our DFT code, at constant volume.", "known_error": "They weren't checked against measurements. They leave out anharmonicity, expansion, the glass transition and the configurational entropy.", "heat_capacity_j_per_g_k": {"100 K": 0.294, "150 K": 0.45, "200 K": 0.584, "250 K": 0.697, "300 K": 0.794, "400 K": 0.945, "500 K": 1.05, "600 K": 1.13}, "vibrational_entropy_at_300_k_j_per_k_and_mole_of_atoms": 14.2, "zero_point_energy_mev_per_atom": 109.0}, "vibrations": {"method": "Our sums over the same harmonic r²SCAN+rVV10 modes and Allen–Feldman diffusivities of our DFT code, with the cells pooled. A participation ratio is 1 where all atoms share a mode's energy equally.", "known_error": "They weren't checked against measurements. In four cells of various glasses, VASP's wavenumbers agreed within about 5 cm⁻¹ (root mean square). So small a cell describes the lowest band poorly, and overstates a localised mode's participation ratio.", "columns": ["per cent of the modes", "their mean diffusivity in mm²/s", "per cent of the conductivity at 300 K", "their mean participation ratio at Γ", "per cent of the infrared intensity at Γ, by the Born charges of every cell"], "by_wavenumber_per_cm": {"0 to 100": [7.1, 0.821, 20.7, 0.45, 0.1], "100 to 200": [11.2, 0.663, 25.5, 0.44, 0.5], "200 to 300": [10.8, 0.558, 19.2, 0.43, 1.1], "300 to 400": [11.9, 0.434, 14.8, 0.45, 3.0], "400 to 500": [10.8, 0.327, 8.8, 0.43, 7.5], "500 to 600": [5.9, 0.262, 3.2, 0.34, 3.9], "600 to 700": [6.5, 0.261, 2.8, 0.25, 3.3], "700 to 800": [5.9, 0.286, 2.3, 0.3, 2.9], "800 to 900": [5.3, 0.144, 0.9, 0.2, 5.1], "900 to 1000": [3.6, 0.088, 0.3, 0.13, 7.1], "1000 to 1100": [7.1, 0.143, 0.6, 0.17, 28.7], "1100 to 1200": [6.7, 0.218, 0.7, 0.21, 14.8], "1200 to 1300": [2.2, 0.166, 0.1, 0.11, 3.3], "1300 to 1400": [2.4, 0.156, 0.1, 0.07, 9.2], "1400 to 1500": [2.1, 0.229, 0.1, 0.06, 8.3], "1500 to 1600": [0.5, 0.077, 0.0, 0.03, 0.9], "2000 to 2100": [0.1, 0.006, 0.0, 0.02, 0.4]}}, "dielectric_response": {"method": "Perturbation theory in r²SCAN+rVV10 by our DFT code, on a shifted 2×2×2 mesh, with the ions' part from the harmonic modes at Γ. One soft mode can dominate that part in a cell, so these are medians over every cell.", "known_error": "These weren't themselves checked against measurements. In 356 oxide cells both constants were a median 2% above those of a method in VASP, whose static constant erred by about 25% against measured oxides. That one was 1.6 to 1.8 times too high for five of nine films with much La or Zr, and only 0.4 to 0.6 of the four highest measured constants, those of Nb₂O₅, SrTa₂O₆, LaLuO₃ and a bismuth borate.", "electronic_dielectric_constant": 2.18, "static_dielectric_constant": 4.21, "mean_born_charges_e": {"B": 2.2, "Li": 1.07, "O": -1.6, "Si": 3.23}}, "notes_on_the_results": {"caution": ["In these cells, as last relaxed in r²SCAN+rVV10 by our DFT code, boron has only two neighbours within 2 Å at 2 of 55 sites. The learned potential's fast quench often leaves such atoms, which a real glass needn't have. In r²SCAN+rVV10, cells with them typically have a harmonic mode at 1,800 to 2,100 cm⁻¹, which cells without them lack."]}, "run_times": ["r²SCAN+rVV10 relaxation, perturbation theory with a field and Allen–Feldman sums in our DFT code, 6 runs (99 to 103 atoms): 386 to 474 s each on 16 vCPUs (AMD EPYC)."]}